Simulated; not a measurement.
{"formula": "Nd2WO6", "space_group": "P2_12_12_1", "property": "lattice thermal conductivity", "of": {"temperature_K": 300}, "method": {"name": "the phonons' Boltzmann equation with three-phonon, four-phonon and isotope scattering, and wave-like tunnelling between branches, on forces from r²SCAN", "program": "Our DFT code, phono3py 4.13 and FourPhonon 1.3, with our own scripts for the force constants", "known_error": "In our test of r²SCAN near 300 K on 44 crystals that are bonded in three dimensions, it lay typically 13% above single crystals' measured values and 50% above polycrystals', and one in ten was off by a factor of 2."}, "notes": ["The crystal is taken as perfectly ordered, and any mixing of its elements on one kind of site, as in a solid solution, would usually lower the conductivity, and greatly if their masses differ widely.", "The conductivity is a mean over directions, for the perfect lattice as it is at 0 K, whether or not that survives to this temperature.", "The force constants were fitted to the forces in 70 randomly displaced supercells, with Born charges found by perturbation theory in our DFT code with r²SCAN.", "The strongest bonds set the cubic forces' share, which says little of a loosely held atom.", "The carriers' medians are weighted by the heat that each mode carries, and that of the free path needn't be the product of the other two. These medians follow whichever modes still carry the heat, so more scattering can raise them.", "Branches are counted from the lowest at each wavevector.", "The phonons' mesh has 175 wavevectors, and a listed mode's share of the heat is that of all its equivalent wavevectors together. The modes nearest Γ also stand for the longer waves that the mesh misses, so their shares, and those of the lowest frequencies, depend on the mesh.", "Tunnelling between branches is in the conductivity, and is left out of the shares of the heat and of the medians.", "The 4f levels of Nd, which scatter phonons and hold heat in a real crystal, are left out.", "An element's sites are numbered in the order in which the structure lists them.", "Wavevectors q are in the reciprocal axes of the conventional cell.", "Our tests of these vibrations against measurement had no crystal with a partly filled 4f shell in the core.", "The values leave out spin–orbit coupling.", "The remaining notes are on the crystal's structure and ground state.", "Nd is calculated as trivalent, with its 4f electrons held in the core, so their moment and levels are left out. Its PAW file is pslibrary's, regenerated with an added f projector that was set by agreement with VASP.", "The gap in r²SCAN is usually too narrow, but the 4f levels that are left out, above all Pr's and Tb's, can really lie inside a wide gap, and make the real one narrower still.", "The ground state's values with spin–orbit coupling are our DFT code's without it, plus the changes that VASP finds in r²SCAN, since our DFT code can't add it with our PAW files that hold 4f electrons in the core."], "structure": {"cell": {"a": 5.394, "b": 9.315, "c": 10.202}, "sites": [["Nd", "4a", 0.0253, 0.104, 0.4626], ["Nd", "4a", 0.0301, 0.2191, 0.8693], ["W", "4a", 0.0423, 0.4957, 0.3513], ["O", "4a", 0.066, 0.8505, 0.0244], ["O", "4a", 0.1708, 0.9504, 0.2848], ["O", "4a", 0.1842, 0.636, 0.241], ["O", "4a", 0.1939, 0.6355, 0.8219], ["O", "4a", 0.2195, 0.1098, 0.0642], ["O", "4a", 0.2476, 0.4102, 0.9897]], "relaxed_in": "r²SCAN", "starting_structure": "a calculated one from the Materials Project"}, "values": {"conductivity_W_per_m_K": 3.0, "conductivity_by_axis_W_per_m_K": {"a": 2.9, "b": 3.0, "c": 3.0}, "isotopically_pure_conductivity_W_per_m_K": 3.0, "conductivity_in_100_nm_grains_W_per_m_K": 2.0, "conductivity_by_axis_within_one_100_nm_grain_W_per_m_K": {"a": 2.0, "b": 2.0, "c": 2.0}, "frequency_below_which_heat_is_carried_in_100_nm_grains_cm-1": {"50%": 48, "90%": 137}, "percent_of_heat_by_the_lowest_three_branches_in_100_nm_grains": 64, "lattice_thermal_diffusivity_mm2_per_s": 1.3, "isochoric_heat_capacity_MJ_per_m3_K": 2.27, "heat_carriers": {"median_free_path_nm": 53, "median_speed_km_per_s": 2.4, "median_lifetime_ps": 17, "percent_of_heat_capacity_that_carries_half_the_heat": 0.42}, "frequency_below_which_heat_is_carried_cm-1": {"50%": 41, "90%": 100}, "percent_of_heat_by_frequency_cm-1": {"0 to 20": 8, "20 to 40": 38, "40 to 60": 31, "60 to 80": 9, "80 to 100": 4, "100 to 120": 2, "120 to 140": 2, "140 to 160": 1, "over 160": 5}, "percent_of_heat_by_branch": {"1": 27, "2": 26, "3": 22, "4": 3, "5": 3, "6": 2, "7 to 108": 16}, "modes_that_carry_the_most_heat": [{"branch": 3, "at": "q = (0, 1/5, 0)", "equivalent_wavevectors": 2, "frequency_cm-1": 37, "speed_km_per_s": 5.0, "lifetime_ps": 30, "percent_of_heat": 4.6}, {"branch": 3, "at": "q = (0, 0, 1/5)", "equivalent_wavevectors": 2, "frequency_cm-1": 33, "speed_km_per_s": 4.9, "lifetime_ps": 35, "percent_of_heat": 4.5}, {"branch": 3, "at": "q = (0, 1/5, 1/5)", "equivalent_wavevectors": 4, "frequency_cm-1": 48, "speed_km_per_s": 4.6, "lifetime_ps": 16, "percent_of_heat": 3.6}, {"branch": 3, "at": "q = (1/7, 0, 0)", "equivalent_wavevectors": 2, "frequency_cm-1": 47, "speed_km_per_s": 4.9, "lifetime_ps": 18, "percent_of_heat": 3.5}, {"branch": 1, "at": "q = (0, 0, 1/5)", "equivalent_wavevectors": 2, "frequency_cm-1": 16, "speed_km_per_s": 2.8, "lifetime_ps": 79, "percent_of_heat": 3.3}, {"branch": 2, "at": "q = (1/7, 1/5, 1/5)", "equivalent_wavevectors": 8, "frequency_cm-1": 36, "speed_km_per_s": 2.6, "lifetime_ps": 23, "percent_of_heat": 3.1}, {"branch": 1, "at": "q = (1/7, 1/5, 1/5)", "equivalent_wavevectors": 8, "frequency_cm-1": 32, "speed_km_per_s": 2.2, "lifetime_ps": 32, "percent_of_heat": 3.1}, {"branch": 2, "at": "q = (1/7, 1/5, 0)", "equivalent_wavevectors": 4, "frequency_cm-1": 32, "speed_km_per_s": 2.7, "lifetime_ps": 36, "percent_of_heat": 3.0}], "heat_capacity_weighted_anharmonic_linewidth_percent_of_frequency": 2.3, "cubic_forces_at_classical_thermal_displacements_percent_of_harmonic": 15, "four_phonon_percent_of_heat_carrying_phonons_scattering": 4, "tunnelling_percent_of_conductivity": 13}, "ground_state": {"method": "r²SCAN", "program": "our DFT code", "energy_above_hull_meV_per_atom": 0, "magnetic_order_without_4f_moments": "none"}, "notes_on_the_results": {"notes": ["The conductivity would be 4% higher without four-phonon scattering, and unchanged in the relaxation-time approximation.", "Our own correction for the longest sound waves, which phono3py's mesh samples poorly, gives 17% of the conductivity.", "The grains' walls are taken to scatter every phonon. The conductivity in grains includes 0.38 W/(m K) of tunnelling, which was calculated again with the walls' scattering added to the modes' widths. The values by axis within one grain include tunnelling.", "Tunnelling isn't calculated again for the mean values without four-phonon scattering and with one isotope of each element, but is held at 0.37 W/(m K).", "By the fitted force constants, the lowest optical mode at Γ is 62 cm⁻¹, moving the atoms mostly along c, with 45% of its kinetic energy on Nd (33% on Nd1 and 12% on Nd2), 39% on W and 16% on O; and the lowest mode of the waves that double the cell, at q = (0, 0, 1/2), is 41 cm⁻¹, with 54% of its kinetic energy on Nd (28% on Nd1 and 26% on Nd2), 32% on W and 14% on O. A mode can be low because its atoms are heavy, so these shares needn't show which atom is held most loosely.", "A separate calculation of its harmonic spectrum, by frozen waves, found no imaginary mode at its own wavevectors."]}, "run_times": {"this_property": ["Drawing of randomly displaced supercells: 4 s on 4 vCPUs (AMD EPYC).", "Our DFT code, r²SCAN single point, 74 runs: from 11 s (180 atoms, 1 k-point) to 1.9 min (180 atoms, 4 k-points) on 16 vCPUs, summing to 50 min.", "Our DFT code, r²SCAN DFPT permittivity and Born charges with their ground state (36 atoms, 24 k-points, 96-point k-mesh for the field's response in a reduced basis): 11 min on 16 vCPUs (Intel Xeon).", "phono3py and FourPhonon, phonon Boltzmann transport with three-phonon scattering and randomly sampled four-phonon processes, after a fit of force constants to given forces (36 atoms, 175 three-phonon q-points): 13 min on 16 vCPUs (Intel Xeon).", "Together these used 20 vCPU-hours."]}}